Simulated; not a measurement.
{"formula": "LaYO2Te", "space_group": "I4mm", "property": "piezoelectric response", "method": {"name": "r²SCAN, from the Berry phases and stresses of strained cells, the Born charges and the vibrations at Γ, at 0 K", "program": "dft", "known_error": "In our tests of r²SCAN on three crystals like wurtzite, d₃₃ was 2 to 20% from the measured one, and a soft crystal's coefficients, or those whose electrons' and atoms' parts largely cancel, can be much further off."}, "notes": ["The coefficients are the independent ones of one domain, in Voigt's notation, with x along a and y in the plane of a and b. e is for a held strain, and d for a free crystal. Both change sign in the inverted crystal.", "The values leave out spin–orbit coupling.", "The remaining notes are on the crystal's structure and ground state.", "The gap in r²SCAN is typically 20 to 30% too narrow, by our tests."], "structure": {"cell": {"a": 4.024, "c": 12.85}, "sites": [["La", "2a", 0, 0, 0], ["Y", "2a", 0, 0, 0.3224], ["O", "4b", 0, 0.5, 0.4023], ["Te", "2a", 0, 0, 0.6629]], "relaxed_in": "r²SCAN", "starting_structure": "a calculated one from the Alexandria database"}, "values": {"largest_longitudinal_e_C_per_m2": 0.82, "largest_longitudinal_d_pC_per_N": 24.6, "largest_shear_d_pC_per_N": 62.9, "size_of_hydrostatic_d_pC_per_N": 2.0, "largest_longitudinal_g_mV_m_per_N": 108, "largest_thickness_coupling_k2_percent": 2.9, "largest_shear_thickness_coupling_k2_percent": 20.3, "largest_clamped_film_e31f_C_per_m2": 1.41, "largest_harvesting_figure_GPa": 8.7, "e_C_per_m2": {"e15": 0.92, "e31": 0.3, "e33": -0.02}, "d_pC_per_N": {"d15": 62.9, "d31": 1.7, "d33": -1.3}, "elastic_constants_GPa": {"C11": 173, "C12": 41.7, "C13": 41.5, "C33": 121, "C44": 14.6, "C66": 57.0}}, "ground_state": {"method": "r²SCAN", "program": "dft", "energy_above_hull_meV_per_atom": 21, "magnetic_order": "none"}, "notes_on_the_results": {"notes": ["The longitudinal e is largest in size along any direction 55° from c, at +0.82 C/m². Of that, +0.10 comes from the electrons with the atoms held, and +0.72 from the atoms' shifts, to which the vibration at 69 cm⁻¹ (67% Te, 16% Y and 14% La, by kinetic energy) gives +0.64.", "A plate's most nearly longitudinal thickness vibration has a coupling k² of up to 2.9%, with the plate's normal along (x, y, z) = (0.50, 0.50, 0.70). Along it, the static permittivity with the cell held is 20.4, and the stiffness against stretching is 107 GPa. A shear thickness vibration's k² is up to 20.3%, with the normal along any direction normal to c. Its motion is along (x, y, z) = (0.00, 0.00, 1.00) if the normal lies along x, with an e of 0.92 C/m² in size and a stiffness at zero field of 14.6 GPa. The static permittivity along that normal is 25.6.", "In a film that its substrate holds in the plane, the transverse coefficient e₃₁,f, which is the charge on its faces for a stretch in the plane, is up to 1.41 C/m² in size, with the film's normal along any direction 67° from c. With that normal, e₃₁,f is −1.41 C/m² for a stretch along (x, y, z) = (−0.39, 0.00, 0.92) if the normal lies between x and z, against −0.28 for one across that. Of the −1.41, −0.12 comes from the electrons with the atoms held, and −1.29 from the atoms' shifts, to which the vibration at 69 cm⁻¹ (67% Te, 16% Y and 14% La, by kinetic energy) gives −1.26. The harvesting figure e₃₁,f²/ε is up to 8.7 GPa, with the normal along any direction 64° from c, where e₃₁,f is 1.39 C/m² in size and the film's relative permittivity is 25.3.", "In size, the largest longitudinal d is 24.6 pC/N, along any direction 55° from c. The largest voltage coefficient g of a plate with electrodes on its faces, which is d over the free crystal's permittivity, both along its normal, is 108 mV m/N, along any direction 49° from c. The largest shear coefficient of any cut is 62.9 pC/N in size, with the field along any direction normal to c, and the shear in a plane that contains the field. The hydrostatic coefficient, which is the polarisation that an equal pressure on all sides gives, is 2.0 pC/N in size. For a field along the polar axis, in whichever sense gives the larger result, the least of the three principal strain coefficients is −1.3 pC/N."]}, "run_times": {"this_property": ["r²SCAN DFPT Γ-point phonons, permittivity and Born charges with their ground state (5 atoms, 147 k-points, further k-points of its own for the field's response): 41 s on 4 vCPUs (AMD EPYC).", "r²SCAN single point with Berry-phase polarisation, 5 runs (5 atoms, 6×6×6 k-mesh): 6 to 11 s each on 4 vCPUs, summing to 42 s.", "Together these used 5.5 vCPU-minutes."]}}